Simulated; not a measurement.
{"formula": "SrPt3Au9", "space_group": "C2/m", "property": "orbital make-up of the electronic states", "method": {"name": "r²SCAN, with Löwdin's projections of the states", "program": "our DFT code", "known_error": "In our tests on 61 crystals, our DFT code and VASP agreed within 0.05 eV on a centre and 1 point on a share nine times in ten, but another choice of orbitals often changes a share by 10 to 60% of itself, and typically moves a centre by 0.1 eV, or by 0.3 for an early metal's d and 0.7 for a metal's p."}, "notes": ["Our DFT code projects the states on free atoms' orbitals, made orthogonal by Löwdin's method, and our own script averages over energy, so counts and shares are approximate.", "A shell's centre is the mean energy of the middle 80% of its filled states, over all its element's atoms, and its marks are the means around their 10% and 90% points. Its count includes its share of the bonds, so a formally empty shell has one too.", "Energies are from the Fermi level, and states are counted down to −12 eV. A shell may have gaps between its marks, so its centre is a mean and needn't be a level. Weight in a distant band can pull a mark far out, and the centre too.", "Densities of states are of both spins, and are converged to about 5%, except beside narrow peaks and in dips. Those at the Fermi level are averaged over about 0.1 eV, so beside a steep edge they take in its tail.", "The empty d shell of Sr is projected on for the shares, and not for the counts.", "The d shell of Sr is wide enough to take in part of the neighbours' states, so its weight at the Fermi level can be too high.", "These states are calculated without spin–orbit coupling, which would split Au 5d and Pt 5d."], "caution": "Some of these results are doubtful; see the notes after them.", "values": {"filled_shells": {"Pt 5d": {"electrons_per_atom": 9.2, "centre_eV": -2.7, "lower_mark_eV": -5.6, "upper_mark_eV": -0.8}, "Au 5d": {"electrons_per_atom": 9.8, "centre_eV": -4.06, "lower_mark_eV": -5.9, "upper_mark_eV": -1.9}}, "states_at_the_fermi_level_per_eV_per_atom": 0.32, "mean_states_per_eV_per_atom_in_ranges_from_the_fermi_level": {"−1.5 to 0 eV": 0.76, "−0.3 to 0 eV": 0.41, "0 to 0.3 eV": 0.26, "0 to 1.5 eV": 0.26}, "shares_at_the_fermi_level_percent": {"Pt 5d": 30, "Au 5d": 22, "Sr 4d": 3, "the rest": 45}, "states_at_the_fermi_level_per_eV_per_atom_of_its_element": {"Sr 4d": 0.14, "Pt 5d": 0.42, "Au 5d": 0.1}}, "structure": {"cell": {"a": 5.67, "b": 13.194, "c": 7.06, "beta": 112.36}, "sites": [["Sr", "2a", 0, 0, 0], ["Pt", "2c", 0, 0, 0.5], ["Pt", "4e", 0.25, 0.25, 0], ["Au", "2d", 0, 0.5, 0.5], ["Au", "8j", 0.1104, 0.3898, 0.2189], ["Au", "8j", 0.1529, 0.1724, 0.3403]], "relaxed_in": "r²SCAN", "starting_structure": "a calculated one from the Alexandria database"}, "ground_state": {"method": "r²SCAN", "program": "our DFT code", "energy_above_hull_meV_per_atom": 24, "magnetic_order": "none"}, "notes_on_the_results": {"notes": ["Within 1.5 eV of the Fermi level the density of states, per eV and atom and averaged over about 0.1 eV, is highest (1.36) at the lower end of that range. Within 1.5 eV of the Fermi level it is lowest (0.24) at +0.20 eV.", "The rest of the states lies in shells that aren't named, such as most elements' outer s, or in no orbital, as between the atoms. At the Fermi level it is so large that the named shells are a poor description. Most metals' empty p shells aren't projected on, so their neighbours' counts and shares take in part of that weight."]}, "run_times": {"this_property": ["Our DFT code, r²SCAN single point with density of states, 2 runs (13 atoms, 294 k-points, 1,960-point k-mesh for the density of states): 71 to 80 s each on 16 vCPUs (AMD EPYC).", "Of these, the runs added for the analysis of the shells (methods run: r²SCAN) used 21 vCPU-minutes.", "Of these, the runs added for the analysis of the Fermi level (methods run: r²SCAN) used 19 vCPU-minutes.", "A calculation may also rest on runs that weren't added for it."]}}